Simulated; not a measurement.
{"material": "Ru(0001) on Ta₂C(0001) (anti-CdI₂ structure)", "family": "metal films on conducting carbides and nitrides", "design": {"metal": "Ru(0001)", "substrate": "Ta2C(0001)"}, "interface": "Ru(0001) on Ta₂C(0001) (anti-CdI₂ structure)", "metal_structure": "hcp", "model": "A clean film on a clean face, at 0 K. It is strained to a common cell with at least six of its atoms to a layer, and never to a smaller one or a multiple of that, even where the two lattices match, so it usually meets the face at many different sites. The work of adhesion is the work to part them, or twice the metal's surface energy if that is less. The contact angle follows from it by the Young–Dupré equation.", "method": "r²SCAN+rVV10 with PAW at 450 eV, in the DFT code. The learned potential PET-MAD searched for the face's reconstruction and the film's placing, and DFT relaxed the lowest that it found, with the ceramic's lower half held and the film's outer layers rigid. There is no dipole correction. Each material's crystal and surface energy, and an insulator's band edges, were calculated once beforehand, and aren't among this design's timed runs.", "check_against_measurements": {"summary": "The work of adhesion was compared with published wetting, mostly read at second hand (Samsonov 1980, Xiao 1996, Nicholas 1998, Frage 2002, and others). Nearly all is of liquid drops, whose works were divided by 0.78, the median ratio of the liquids' measured tensions to the calculated surface energies. Only six pairs on these crystals were scored, too few for a verdict. Changes between Ag, Cu, Co and Ni on TiN were 0.89 J/m² off, against 1.68 for predicting none. The one change of substrate was 2.7 J/m² off, against a single doubtful angle for Co on ZrN, so the least change is supported only for a change of metal. On TiN and TiC, Ag, Cu, Co and Sn came out 0.5 to 1.2 J/m² too high. Pairs that reacted in the laboratory or were disputed were left out, though some are allowed here, such as Co on TiC. The angle was not scored, and the height is unchecked. Those six are all on the rock salt structure. Two that were found later, Cu on Mo₂C and Ag on Ti₂SnC, were missed by 0.1 and 0.2 J/m². The second was calculated to wet fully, so its value is just twice silver's surface energy. The other structures are unchecked, as are films of Sb, Bi and compounds.", "properties": {"work of adhesion": {"bar": "missed, with an error in a change of 1.30 J/m² where at most 0.45 was allowed, on 4 independent changes where 8 were needed", "least_change_taken_as_resolved": "1.5 J/m²"}}}, "work_of_adhesion_J_per_m2": 6.19, "work_to_part_J_per_m2": 6.19, "work_to_part_before_sides_relax_J_per_m2": 6.52, "work_to_part_by_PET_MAD_J_per_m2": 5.36, "given_back_as_sides_relax_J_per_m2": {"film": 0.24, "ceramic": 0.1}, "contact_angle_degrees": 25, "metal_surface_energy_J_per_m2": 3.24, "ceramic_surface_energy_mean_of_both_faces_J_per_m2": 3.41, "first_layer_above_highest_ceramic_atom_angstrom": 2.26, "first_layer_to_nearest_ceramic_atom": {"Ru–Ta": {"least_angstrom": 2.47, "mean_angstrom": 2.6, "film_atoms": 9, "film_atoms_near_the_least": 9, "near_means_within_angstrom": 0.35}, "Ru–C": {"least_angstrom": 3.61, "mean_angstrom": 3.73, "film_atoms": 9, "film_atoms_near_the_least": 9, "near_means_within_angstrom": 0.35}}, "in_the_top_angstrom_of_a_cell_of_the_bare_face": "1 Ta", "area_angstrom2": 58.4, "film_principal_strains": [0.0151, 0.0151], "angle_as_laid_between_film_shortest_in_plane_bond_and_face_shortest_repeat_degrees": 19.1, "k_mesh": [4, 4, 1], "crystals": ["Ta₂C is indexed in P-3m1, with a = 3.103 Å, c = 4.933 Å, as DFT relaxed it. It started from the Crystallography Open Database's entry 8101059, which PET-MAD relaxed first."], "structure_relaxed_by_PET_MAD": {"cell_angstrom": [[1.551, -8.061, 0.0], [7.757, -2.687, 0.0], [0.0, 0.0, 27.073]], "elements": ["Ta", "Ta", "Ta", "Ta", "Ta", "Ta", "Ta", "C", "C", "C", "C", "C", "C", "C", "Ta", "Ta", "Ta", "Ta", "Ta", "Ta", "Ta", "Ta", "Ta", "Ta", "Ta", "Ta", "Ta", "Ta", "C", "C", "C", "C", "C", "C", "C", "Ta", "Ta", "Ta", "Ta", "Ta", "Ta", "Ta", "Ru", "Ru", "Ru", "Ru", "Ru", "Ru", "Ru", "Ru", "Ru", "Ru", "Ru", "Ru", "Ru", "Ru", "Ru", "Ru", "Ru", "Ru", "Ru", "Ru", "Ru", "Ru", "Ru", "Ru", "Ru", "Ru", "Ru", "Ru", "Ru", "Ru", "Ru", "Ru", "Ru", "Ru", "Ru", "Ru"], "positions_angstrom": [[6.207, -7.166, 5.5], [3.104, -7.166, 5.5], [4.656, -4.479, 5.5], [1.553, -4.479, 5.5], [3.104, -1.792, 5.5], [7.758, -4.479, 5.5], [7.758, -9.854, 5.5], [7.758, -8.062, 6.71], [4.655, -8.062, 6.71], [6.206, -5.375, 6.71], [3.104, -5.375, 6.71], [4.655, -2.688, 6.71], [1.552, -2.688, 6.71], [0.001, -0.0, 6.71], [4.654, -6.27, 7.956], [1.551, -6.27, 7.956], [3.103, -3.583, 7.956], [7.757, -6.27, 7.956], [1.551, -0.896, 7.956], [6.206, -3.583, 7.956], [6.206, -8.957, 7.956], [6.202, -7.15, 10.392], [3.103, -7.164, 10.384], [4.662, -4.467, 10.398], [1.542, -4.486, 10.39], [3.107, -1.801, 10.399], [7.771, -4.478, 10.391], [7.745, -9.847, 10.399], [7.732, -8.061, 11.661], [4.635, -8.056, 11.616], [6.22, -5.35, 11.658], [3.111, -5.391, 11.614], [4.659, -2.685, 11.681], [1.567, -2.708, 11.66], [9.325, -10.729, 11.618], [4.67, -6.269, 12.905], [1.548, -6.247, 12.906], [3.115, -3.656, 12.9], [7.759, -6.267, 12.928], [1.544, -0.911, 12.913], [6.277, -3.544, 12.901], [6.135, -8.923, 12.901], [6.191, -6.612, 15.15], [3.535, -5.635, 15.191], [8.838, -7.398, 15.149], [5.534, -3.914, 15.274], [3.08, -2.803, 15.266], [8.18, -4.712, 15.146], [6.823, -9.288, 15.289], [4.155, -8.266, 15.202], [9.31, -10.183, 15.202], [7.739, -6.235, 17.3], [5.142, -5.399, 17.323], [2.571, -4.404, 17.313], [7.182, -3.566, 17.316], [4.63, -2.652, 17.352], [1.998, -1.72, 17.324], [8.313, -8.899, 17.326], [5.697, -8.047, 17.317], [3.081, -7.129, 17.31], [6.186, -6.534, 19.445], [3.6, -5.638, 19.445], [8.772, -7.43, 19.445], [5.669, -3.847, 19.445], [3.083, -2.951, 19.445], [8.254, -4.743, 19.445], [6.703, -9.221, 19.445], [4.117, -8.326, 19.445], [9.289, -10.117, 19.445], [7.737, -6.236, 21.573], [5.152, -5.34, 21.573], [2.566, -4.444, 21.573], [7.22, -3.548, 21.573], [4.634, -2.653, 21.573], [2.049, -1.757, 21.573], [8.254, -8.923, 21.573], [5.669, -8.027, 21.573], [3.083, -7.131, 21.573]]}, "structure_relaxed_by_DFT": {"cell_angstrom": [[1.551, -8.061, 0.0], [7.757, -2.687, 0.0], [0.0, 0.0, 27.073]], "elements": ["Ta", "Ta", "Ta", "Ta", "Ta", "Ta", "Ta", "C", "C", "C", "C", "C", "C", "C", "Ta", "Ta", "Ta", "Ta", "Ta", "Ta", "Ta", "Ta", "Ta", "Ta", "Ta", "Ta", "Ta", "Ta", "C", "C", "C", "C", "C", "C", "C", "Ta", "Ta", "Ta", "Ta", "Ta", "Ta", "Ta", "Ru", "Ru", "Ru", "Ru", "Ru", "Ru", "Ru", "Ru", "Ru", "Ru", "Ru", "Ru", "Ru", "Ru", "Ru", "Ru", "Ru", "Ru", "Ru", "Ru", "Ru", "Ru", "Ru", "Ru", "Ru", "Ru", "Ru", "Ru", "Ru", "Ru", "Ru", "Ru", "Ru", "Ru", "Ru", "Ru"], "positions_angstrom": [[6.207, -7.166, 5.5], [3.104, -7.166, 5.5], [4.656, -4.479, 5.5], [1.553, -4.479, 5.5], [3.104, -1.792, 5.5], [7.758, -4.479, 5.5], [7.758, -9.854, 5.5], [7.758, -8.062, 6.71], [4.655, -8.062, 6.71], [6.206, -5.375, 6.71], [3.104, -5.375, 6.71], [4.655, -2.688, 6.71], [1.552, -2.688, 6.71], [0.001, -0.0, 6.71], [4.654, -6.27, 7.956], [1.551, -6.27, 7.956], [3.103, -3.583, 7.956], [7.757, -6.27, 7.956], [1.551, -0.896, 7.956], [6.206, -3.583, 7.956], [6.206, -8.957, 7.956], [6.199, -7.146, 10.418], [3.099, -7.16, 10.42], [4.659, -4.465, 10.426], [1.536, -4.482, 10.418], [3.1, -1.797, 10.426], [7.767, -4.477, 10.418], [7.743, -9.842, 10.427], [7.723, -8.062, 11.664], [4.625, -8.048, 11.62], [6.209, -5.339, 11.663], [3.106, -5.392, 11.62], [4.651, -2.681, 11.692], [1.568, -2.703, 11.665], [9.323, -10.724, 11.622], [4.68, -6.271, 12.925], [1.538, -6.228, 12.925], [3.112, -3.669, 12.916], [7.753, -6.262, 12.92], [1.526, -0.914, 12.927], [6.278, -3.521, 12.914], [6.112, -8.912, 12.914], [6.198, -6.619, 15.138], [3.523, -5.651, 15.193], [8.836, -7.393, 15.136], [5.524, -3.924, 15.235], [3.096, -2.794, 15.23], [8.182, -4.724, 15.134], [6.838, -9.32, 15.24], [4.156, -8.258, 15.194], [9.336, -10.191, 15.196], [7.74, -6.241, 17.295], [5.152, -5.378, 17.317], [2.565, -4.416, 17.312], [7.192, -3.574, 17.314], [4.633, -2.66, 17.336], [2.021, -1.747, 17.316], [8.284, -8.913, 17.319], [5.702, -8.05, 17.311], [3.085, -7.139, 17.301], [6.188, -6.542, 19.386], [3.602, -5.646, 19.386], [8.773, -7.437, 19.386], [5.67, -3.854, 19.386], [3.085, -2.959, 19.386], [8.256, -4.75, 19.386], [6.705, -9.229, 19.386], [4.119, -8.333, 19.386], [9.29, -10.124, 19.386], [7.739, -6.243, 21.514], [5.153, -5.347, 21.514], [2.568, -4.451, 21.514], [7.222, -3.556, 21.514], [4.636, -2.66, 21.514], [2.05, -1.764, 21.514], [8.256, -8.93, 21.514], [5.67, -8.034, 21.514], [3.085, -7.139, 21.514]]}, "run_times": ["search of a film's placings with PET-MAD (78 atoms): 35 s on 16 vCPUs (Intel Xeon).", "r²SCAN+rVV10 relaxation of a slab, 5 runs (36 to 78 atoms): 62 to 367 s each on 16 vCPUs (AMD EPYC, Intel Xeon)."]}